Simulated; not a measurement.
{"formula": "LuSi", "space_group": "Cmcm", "property": "cell", "units": {"volume": "Å³ per atom", "a": "Å", "b": "Å", "c": "Å"}, "notes": ["A calculated cell leaves out zero-point and thermal expansion, unless its method names them.", "The starting structure is a calculated one from the Materials Project, with 4 atoms in the primitive cell.", "A method without structure_from relaxed the crystal itself. Its time sums all of its runs on this crystal, with any search of magnetic orders. A method with structure_from starts from that ground state, whose runs its time leaves out, and so does one with relaxed_again_from, which then relaxes the crystal by its own method. Runs on elements and free atoms, which many crystals share, are mostly left out too. Machines differ, so like runs' times can differ severalfold. K-points are counted before symmetry."], "calculated": {"learned potentials": [{"method": "MACE-MPA-0 (a learned potential that was trained on PBE), at its own relaxed structure and not DFT's", "program": "UPET 0.3.1; MACE 0.3.16; ASE 3.30", "calculation": "a look by learned potentials", "values": {"volume": 20.53}, "vCPU_hours": 0.59, "longest_run": "The learned potentials MACE-MPA-0, PET-MAD, PET-OMat and PET-OMATPES, relaxation in each (36 atoms): 69 s on 4 vCPUs (AMD EPYC)", "time_is_shared_with": ["PET-MAD", "PET-OMATPES", "PET-OMat"]}, {"method": "PET-MAD (a learned potential that was trained on r²SCAN), at its own relaxed structure and not DFT's", "program": "UPET 0.3.1; MACE 0.3.16; ASE 3.30", "calculation": "a look by learned potentials", "values": {"volume": 19.69}, "vCPU_hours": 0.59, "longest_run": "The learned potentials MACE-MPA-0, PET-MAD, PET-OMat and PET-OMATPES, relaxation in each (36 atoms): 69 s on 4 vCPUs (AMD EPYC)", "time_is_shared_with": ["PET-OMATPES", "PET-OMat", "MACE-MPA-0"]}, {"method": "PET-OMat (a learned potential that was trained on PBE), at its own relaxed structure and not DFT's", "program": "UPET 0.3.1; MACE 0.3.16; ASE 3.30", "calculation": "a look by learned potentials", "values": {"volume": 20.26}, "vCPU_hours": 0.59, "longest_run": "The learned potentials MACE-MPA-0, PET-MAD, PET-OMat and PET-OMATPES, relaxation in each (36 atoms): 69 s on 4 vCPUs (AMD EPYC)", "time_is_shared_with": ["PET-MAD", "PET-OMATPES", "MACE-MPA-0"]}, {"method": "PET-OMATPES (a learned potential that was trained on r²SCAN), at its own relaxed structure and not DFT's", "program": "UPET 0.3.1; MACE 0.3.16; ASE 3.30", "calculation": "a look by learned potentials", "values": {"volume": 19.96}, "vCPU_hours": 0.59, "longest_run": "The learned potentials MACE-MPA-0, PET-MAD, PET-OMat and PET-OMATPES, relaxation in each (36 atoms): 69 s on 4 vCPUs (AMD EPYC)", "time_is_shared_with": ["PET-MAD", "PET-OMat", "MACE-MPA-0"]}], "the local density approximation": [{"method": "LDA", "program": "our DFT code", "values": {"volume": 18.8, "a": 4.055, "b": 10.056, "c": 3.689}, "vCPU_hours": 0.071, "longest_run": "Our DFT code, LDA relaxation (4 atoms, 2,816 k-points, 5 steps): 9 s on 16 vCPUs (AMD EPYC)"}], "GGAs": [{"method": "AM05", "program": "VASP 6.6.1", "values": {"volume": 19.38, "a": 4.097, "b": 10.168, "c": 3.722}}, {"method": "BLYP", "program": "our DFT code", "values": {"volume": 20.86, "a": 4.213, "b": 10.397, "c": 3.81}, "vCPU_hours": 0.17, "longest_run": "Our DFT code, BLYP relaxation (4 atoms, 2,600 k-points, 5 steps): 30 s on 16 vCPUs (AMD EPYC)"}, {"method": "PBE", "program": "VASP 6.6.1", "values": {"volume": 20.09, "a": 4.155, "b": 10.286, "c": 3.761}}, {"method": "PBE", "program": "our DFT code", "values": {"volume": 20.03, "a": 4.151, "b": 10.274, "c": 3.758}, "vCPU_hours": 0.067, "longest_run": "Our DFT code, PBE single point with band energies (4 atoms, 576 k-points, bands at 428 k-points): 9 s on 4 vCPUs (AMD EPYC)"}, {"method": "PBEsol", "program": "our DFT code", "values": {"volume": 19.35, "a": 4.096, "b": 10.155, "c": 3.722}, "vCPU_hours": 0.11, "longest_run": "Our DFT code, PBEsol relaxation (4 atoms, 2,646 k-points, 4 steps): 16 s on 16 vCPUs (Intel Xeon)"}, {"method": "PBEsol", "program": "VASP 6.6.1", "values": {"volume": 19.44, "a": 4.103, "b": 10.174, "c": 3.726}}, {"method": "revPBE", "program": "our DFT code", "values": {"volume": 20.41, "a": 4.178, "b": 10.339, "c": 3.779}, "vCPU_hours": 0.081, "longest_run": "Our DFT code, revPBE single point with band energies (4 atoms, 576 k-points, bands at 415 k-points): 10 s on 4 vCPUs (AMD EPYC)"}, {"method": "RPBE", "program": "our DFT code", "values": {"volume": 20.54, "a": 4.188, "b": 10.363, "c": 3.787}, "vCPU_hours": 0.073, "longest_run": "Our DFT code, RPBE single point with band energies (4 atoms, 576 k-points, bands at 415 k-points): 10 s on 4 vCPUs (AMD EPYC)"}], "GGAs with dispersion forces": [{"method": "BEEF-vdW", "program": "VASP 6.6.1", "values": {"volume": 20.02, "a": 4.155, "b": 10.273, "c": 3.752}}, {"method": "optB86b-vdW", "program": "VASP 6.6.1", "values": {"volume": 19.73, "a": 4.126, "b": 10.219, "c": 3.743}}, {"method": "optB88-vdW", "program": "VASP 6.6.1", "values": {"volume": 20.0, "a": 4.149, "b": 10.261, "c": 3.759}}, {"method": "PBE+D3", "program": "our DFT code", "values": {"volume": 19.34, "a": 4.1, "b": 10.153, "c": 3.717}, "vCPU_hours": 0.072, "longest_run": "Our DFT code, PBE+D3 single point with band energies (4 atoms, 576 k-points, bands at 424 k-points): 10 s on 4 vCPUs (AMD EPYC)"}, {"method": "rev-vdW-DF2", "program": "VASP 6.6.1", "values": {"volume": 19.76, "a": 4.13, "b": 10.225, "c": 3.743}}, {"method": "revPBE+D3", "program": "our DFT code", "values": {"volume": 19.09, "a": 4.083, "b": 10.116, "c": 3.698}, "vCPU_hours": 0.074, "longest_run": "Our DFT code, revPBE+D3 single point with band energies (4 atoms, 576 k-points, bands at 462 k-points): 10 s on 4 vCPUs (AMD EPYC)"}, {"method": "rVV10", "program": "VASP 6.6.1", "values": {"volume": 20.15, "a": 4.163, "b": 10.287, "c": 3.765}}, {"method": "vdW-DF-cx", "program": "VASP 6.6.1", "values": {"volume": 19.54, "a": 4.111, "b": 10.189, "c": 3.733}}, {"method": "vdW-DF2", "program": "VASP 6.6.1", "values": {"volume": 21.1, "a": 4.232, "b": 10.434, "c": 3.822}}, {"method": "vdW-DF3-opt2", "program": "VASP 6.6.1", "values": {"volume": 19.69, "a": 4.124, "b": 10.213, "c": 3.74}}], "meta-GGAs": [{"method": "LAK", "program": "VASP 6.6.1", "values": {"volume": 20.13, "a": 4.167, "b": 10.289, "c": 3.756}}, {"method": "MS2", "program": "VASP 6.6.1", "values": {"volume": 19.61, "a": 4.14, "b": 10.185, "c": 3.72}}, {"method": "OFR2", "program": "VASP 6.6.1", "values": {"volume": 19.57, "a": 4.112, "b": 10.187, "c": 3.737}}, {"method": "r²SCAN", "program": "our DFT code", "values": {"volume": 19.83, "a": 4.135, "b": 10.231, "c": 3.75}, "vCPU_hours": 0.14, "longest_run": "Our DFT code, r²SCAN single point with band energies (4 atoms, 576 k-points, bands at 432 k-points): 17 s on 4 vCPUs (AMD EPYC)"}, {"method": "r²SCAN", "program": "VASP 6.6.1", "values": {"volume": 19.94, "a": 4.145, "b": 10.253, "c": 3.753}}, {"method": "r²SCAN", "program": "ABINIT 10.8.3", "values": {"volume": 19.8, "a": 4.131, "b": 10.23, "c": 3.748}}, {"method": "r²SCAN+D3", "program": "our DFT code", "values": {"volume": 19.52, "a": 4.112, "b": 10.177, "c": 3.731}, "vCPU_hours": 0.13, "longest_run": "Our DFT code, r²SCAN+D3 relaxation (4 atoms, 2,646 k-points, 5 steps): 18 s on 16 vCPUs (Intel Xeon)"}, {"method": "r²SCAN+D4", "program": "our DFT code", "values": {"volume": 19.67, "a": 4.123, "b": 10.203, "c": 3.741}, "vCPU_hours": 0.12, "longest_run": "Our DFT code, r²SCAN+D4 relaxation (4 atoms, 2,646 k-points, 5 steps): 17 s on 16 vCPUs (Intel Xeon)"}, {"method": "r²SCAN+rVV10", "program": "our DFT code", "values": {"volume": 19.65, "a": 4.122, "b": 10.2, "c": 3.74}, "vCPU_hours": 0.32, "longest_run": "Our DFT code, r²SCAN+rVV10 relaxation (4 atoms, 2,646 k-points, 5 steps): 41 s on 16 vCPUs (AMD EPYC)"}, {"method": "SCAN", "program": "VASP 6.6.1", "values": {"volume": 19.55, "a": 4.121, "b": 10.187, "c": 3.725}}], "hybrid functionals": [{"method": "B3LYP", "program": "our DFT code", "values": {"volume": 20.62, "a": 4.193, "b": 10.368, "c": 3.794}, "vCPU_hours": 1.1, "longest_run": "Our DFT code, B3LYP relaxation (4 atoms, 288 k-points, 6 steps): 3.5 min on 16 vCPUs (AMD EPYC)"}, {"method": "HSE06", "program": "our DFT code", "values": {"volume": 20.11, "a": 4.158, "b": 10.287, "c": 3.761}, "vCPU_hours": 2.6, "longest_run": "Our DFT code, HSE06 relaxation (4 atoms, 288 k-points, 6 steps): 9.2 min on 16 vCPUs (Intel Xeon)"}, {"method": "HSE06", "program": "VASP 6.6.1", "values": {"volume": 20.11, "a": 4.169, "b": 10.243, "c": 3.767}}, {"method": "HSE06+D3", "program": "our DFT code", "values": {"volume": 19.18, "a": 4.09, "b": 10.13, "c": 3.705}, "vCPU_hours": 0.97, "longest_run": "Our DFT code, HSE06+D3 relaxation (4 atoms, 288 k-points, 6 steps): 2.6 min on 16 vCPUs (AMD EPYC)"}, {"method": "HSEsol", "program": "our DFT code", "values": {"volume": 19.62, "a": 4.12, "b": 10.201, "c": 3.735}, "vCPU_hours": 1.0, "longest_run": "Our DFT code, HSEsol relaxation (4 atoms, 288 k-points, 6 steps): 3.2 min on 16 vCPUs (AMD EPYC)"}, {"method": "PBE0", "program": "our DFT code", "values": {"volume": 20.04, "a": 4.151, "b": 10.278, "c": 3.758}, "vCPU_hours": 1.3, "longest_run": "Our DFT code, PBE0 relaxation (4 atoms, 288 k-points, 5 steps): 4.2 min on 16 vCPUs (Intel Xeon)"}, {"method": "r²SCAN0", "program": "our DFT code", "values": {"volume": 19.96, "a": 4.145, "b": 10.264, "c": 3.754}, "vCPU_hours": 0.89, "longest_run": "Our DFT code, r²SCAN0 relaxation (4 atoms, 288 k-points, 4 steps): 2.8 min on 16 vCPUs (AMD EPYC)"}, {"method": "r²SCANh", "program": "our DFT code", "values": {"volume": 19.89, "a": 4.137, "b": 10.245, "c": 3.755}, "vCPU_hours": 1.1, "longest_run": "Our DFT code, r²SCANh relaxation (4 atoms, 288 k-points, 4 steps): 3.6 min on 16 vCPUs (Intel Xeon)"}]}, "without_a_value": [{"methods": ["revTPSS in VASP"], "why": "Our set-up doesn't run it."}, {"methods": ["r²SCAN-L in VASP"], "why": "Our set-up doesn't run it."}]}